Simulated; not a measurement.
{"series": "Guests making the same hops into vacancies of amorphous Ti₄₂C₁₇N₄₁, in which only the guest changes", "guest": "Al", "host": "amorphous Ti₄₂C₁₇N₄₁", "what": "One Al atom on a site of Ti, hopping into a vacancy of that site's element beside it. A real glass needn't diffuse by vacancies, which can close up, above all when it's warm.", "method": "Plane-wave PAW DFT in our DFT code, in neutral cells at the host's own lattice, with a Gaussian smearing of 0.1 eV and no vibrational terms. r²SCAN relaxed the atoms to about 0.025 eV/Å, and ran climbing-image elastic bands to 0.06, at the one k-point (¼, ¼, ¼) and without the program's default test that a top has only one unstable direction. Its energies are single points with a search for lower electronic states, on a shifted 2×2×2 mesh, with a smooth cutoff centred on 510 eV, and are extrapolated to no smearing. PBEsol and RPBE have the same structures, scaled to the host's volume in that functional, with no relaxation or search of their own, so a very low barrier can come out negative. They start from r²SCAN's state, or for a foreign guest from V to Ni afresh, with a moment on it.", "search": "The learned potential PET-MAD-S 1.6 tried 24 random vacancies, each with up to three of its nearest like atoms. 22 stayed open at both ends of a hop with a barrier, and each took its easiest such hop. r²SCAN ran 12 of them for the host's own atom, and these are among those that it confirmed. So they aren't a fair sample of all its sites, and probably favour that atom over a guest. A guest starts from that atom's band. The potential also relaxed three bowed paths for it, and r²SCAN ran the lowest that went another way, if that was about as low. Other neighbours' hops, and the vacancy's way back round the guest, weren't tried.", "definitions": "The substitution energy is that of exchanging a host atom for the guest, with both elements as reservoirs. It and the binding count from any lower state to which the host relaxed once its atom was put back (host_settled_by_eV). A vacancy's formation energy is against its own element too. The binding is positive where the guest makes the vacancy cheaper to form. The barrier is the path's top over its start. The activation over the host's own atom is the guest's barrier, less that atom's on the same hop and less the binding. An element's reference is its crystal, relaxed in each functional: face-centred cubic Al; hexagonal close-packed Ti. A rate is (kT/h) exp(−barrier/kT), with that prefactor assumed, for a guest that is already at the start. It ignores the hop back, and so is no rate of diffusion. Neighbours lie within 0.45 Å of the sum of the two covalent radii. Charges and volumes are Bader's, and are null where the program warned of unstable basins at or beside the guest, and for Be, whose charges proved erratic. Moments are Hirshfeld's, and in a host that is otherwise no magnet a small one on the cell alone may be an artefact. atoms_near lists those within 3.6 Å of the guest, by their x, y and z from it in Å. band is at the one k-point, and gives each image's distance of the guest from its start in Å, and its energy in eV. Of the other bands, an unfinished one was usually stopped as too high, so its top is no saddle, and one to no well ends under 0.05 eV below its top. band's_warnings are the program's own codes. estimated_change_at_a_relaxed_volume_eV comes from the pressures and the bulk modulus, and isn't included in any value.", "lab_check": "This sort of host hasn't been checked. In metallic glasses, changes between guests in the main method's mean activation over the host's own atom missed those in measured activation energies of diffusion by 105% of their size.", "known_errors": "Sites differ, and one guest's barriers in one host scatter by a median 60% of their mean. A missed path leaves a barrier too high. Twice as many bowed paths from another seed moved 48 barriers by a mean of 0.000 eV (0.0% of their mean size). Going from the one k-point to the mesh moved 1309 barriers of voids and vacancies by a mean of 0.05 eV (5% of their mean size), and a 3×3×3 mesh then moved 16 voids' barriers by a mean of 0.02 eV (1% of their mean size). VASP's r²SCAN, on the same structures, differed from 23 barriers by a mean of 0.005 eV (0.5% of their mean size). The test of a top's order left 13 voids' barriers unchanged, 12 of them in metallic glasses. Three more, in trial cells of nitrides, gave no comparison, as the repeat found a lower start. No larger cell was tried.", "the_host": {"cells": "3 periodic cells with no surface, chosen from four or five for a low energy and no strong Bragg peak, though so small a cell can be partly ordered or demixed. Learned potentials quenched them from the melt (NEP89, under 1 GPa, at about 100 K/ps; PET-MAD-S 1.6 at about 800 K/ps), with springs to keep hot anions from pairing. The learned PET-MAD-S 1.6 annealed each briefly and kept whichever of 380 or more local disturbances, swaps of unlike atoms among them, lowered it, and r²SCAN relaxed it to about zero stress. Such a glass can still settle further, and a deposited film can be more porous, less pure or crystalline.", "atoms_in_a_cell": {"C": 20, "N": 50, "Ti": 50}, "in_r²SCAN_without_spin": {"density_g_cm3": 4.28, "one_cell's_rough_bulk_modulus_GPa": 150, "states_at_the_Fermi_level_per_eV_and_atom": 0.25, "mean_Bader_charges_e": {"C": -0.75, "N": -1.59, "Ti": 1.89}}}, "over_the_hops": {"on_Ti_sites": {"substitution_energy_eV": {"count": 4, "mean": {"r²SCAN": 1.64, "PBEsol": 1.81, "RPBE": 1.56}, "r²SCAN's_range": [1.3, 1.97], "r²SCAN's_standard_error": 0.18, "methods'_agreement_beyond_0.05_eV": {"on_each_member's_sign": {"agree": 4, "disagree": 0}, "on_each_pair's_order": {"agree": 4, "disagree": 1, "too_close_to_tell": 1}}}, "binding_to_the_vacancy_eV": {"count": 2, "mean": {"r²SCAN": 0.2, "PBEsol": 0.17, "RPBE": 0.18}, "r²SCAN's_range": [0.07, 0.34], "r²SCAN's_standard_error": 0.13, "methods'_agreement_beyond_0.05_eV": {"on_each_member's_sign": {"agree": 1, "disagree": 0, "too_close_to_tell": 1}, "on_each_pair's_order": {"agree": 1, "disagree": 0}}}, "barrier_eV": {"count": 3, "mean": {"r²SCAN": 0.96, "PBEsol": 0.92, "RPBE": 0.81}, "r²SCAN's_range": [0.42, 1.5], "r²SCAN's_standard_error": 0.31, "methods'_agreement_beyond_0.05_eV": {"on_each_member's_sign": {"agree": 3, "disagree": 0}, "on_each_pair's_order": {"agree": 3, "disagree": 0}}}, "activation_over_the_host's_own_atom_eV": {"count": 2, "mean": {"RPBE": -0.64}, "r²SCAN's_range": [-0.68], "r²SCAN's_standard_error": 0.14, "methods'_agreement_beyond_0.05_eV": {"on_each_member's_sign": {"agree": 2, "disagree": 0}, "on_each_pair's_order": {"agree": 0, "disagree": 0, "too_close_to_tell": 1}}}}}, "hops": [{"hop": 1, "cell": 1, "between_sites_of": "Ti", "left_the_site": "With no vacancy beside it, the guest slid 1.3 Å off the site.", "no_binding": "The guest's places with and without the vacancy are 1.4 Å apart, so the difference between two sites might count as binding.", "barrier_eV": {"r²SCAN": 0.42, "PBEsol": 0.5, "RPBE": 0.44}, "end_over_start_eV": {"r²SCAN": 0.14, "PBEsol": -0.1, "RPBE": 0.08}, "substitution_energy_eV": {"r²SCAN": 1.3, "PBEsol": 1.55, "RPBE": 1.21}, "barrier_of_the_host's_own_atom_eV": {"r²SCAN": 1.7, "PBEsol": 1.65, "RPBE": 1.57}, "vacancy's_formation_energy_with_no_guest_eV": {"r²SCAN": 4.59, "PBEsol": 5.22, "RPBE": 3.99}, "log10_of_the_hop's_rate_per_s": {"100 °C": {"r²SCAN": 7.2, "PBEsol": 6.1, "RPBE": 7.0, "spread": 1.1}, "400 °C": {"r²SCAN": 10.0, "PBEsol": 9.4, "RPBE": 9.9, "spread": 0.6}}, "in_r²SCAN": {"with_no_vacancy": {"distance_from_the_site_Å": 1.3, "neighbours": {"N": {"count": 5, "shortest_Å": 1.91, "mean_Å": 1.99}, "Ti": {"count": 6, "shortest_Å": 2.71, "mean_Å": 2.88}}, "charge_e": 2.51, "volume_Å³": 3.8, "moment_μB": 0.0}, "at_the_start": {"neighbours": {"C": {"count": 1, "shortest_Å": 2.03, "mean_Å": 2.03}, "N": {"count": 3, "shortest_Å": 1.8, "mean_Å": 1.89}, "Ti": {"count": 5, "shortest_Å": 2.8, "mean_Å": 2.97}}, "charge_e": 2.47, "volume_Å³": 4.1, "moment_μB": 0.0, "cell's_moment_μB": 0.6}, "at_the_top": {"neighbours": {"C": {"count": 1, "shortest_Å": 1.9, "mean_Å": 1.9}, "N": {"count": 2, "shortest_Å": 1.79, "mean_Å": 1.81}, "Ti": {"count": 6, "shortest_Å": 3.0, "mean_Å": 3.16}}, "charge_e": 2.43, "volume_Å³": 5.0, "moment_μB": 0.0, "atoms_near": "N -1.15 1.15 0.77; N 1.78 0.35 -0.28; C -0.19 -1.56 1.07; N -2.02 0.43 -1.77; Ti -0.06 -2.99 -0.18; Ti 2.22 2.13 -0.04; Ti -2.74 1.50 -0.36; N -0.86 -2.37 -1.90; N 0.61 0.38 -3.09; Ti -0.70 3.01 0.92; Ti -1.01 -0.56 -3.03; Ti 3.03 -1.10 -0.45; N 0.85 2.97 -1.44; N 1.30 2.78 1.68; N 2.01 -2.82 -0.57; Ti -1.89 -2.13 2.05; Ti 1.10 -2.28 2.49; Ti -2.23 1.17 2.50"}, "moving_most_across_the_top": "the guest", "at_the_end": {"neighbours": {"C": {"count": 2, "shortest_Å": 2.06, "mean_Å": 2.16}, "N": {"count": 3, "mean_Å": 1.96}, "Ti": {"count": 5, "shortest_Å": 2.77, "mean_Å": 2.94}}, "charge_e": 2.49, "volume_Å³": 4.0, "moment_μB": 0.0}, "jump_Å": 1.84, "neighbours_left_behind": 4, "other_atoms_that_moved_over_1_Å": [], "band": [[0.0, 0.0], [0.1, 0.16], [0.1, 0.21], [0.5, 0.38], [1.5, 0.33], [1.8, 0.26], [1.8, 0.11]], "moved_with_spin": false, "rise_in_the_cell's_pressure_from_start_to_top_GPa": 0.19, "estimated_change_at_a_relaxed_volume_eV": {"barrier": -0.02}}}, {"hop": 2, "cell": 2, "between_sites_of": "Ti", "barrier_eV": {"r²SCAN": 1.5, "PBEsol": 1.35, "RPBE": 1.09}, "end_over_start_eV": {"r²SCAN": 1.11, "PBEsol": 1.08, "RPBE": 0.75}, "substitution_energy_eV": {"r²SCAN": 1.38, "PBEsol": 1.47, "RPBE": 1.35}, "binding_to_the_vacancy_eV": {"r²SCAN": 0.07, "PBEsol": 0.07, "RPBE": 0.05}, "activation_over_the_host's_own_atom_eV": {"r²SCAN": -0.4, "PBEsol": -0.55, "RPBE": -0.64}, "barrier_of_the_host's_own_atom_eV": {"PBEsol": 1.84, "RPBE": 1.67}, "vacancy's_formation_energy_with_no_guest_eV": {"r²SCAN": 3.32, "PBEsol": 3.8, "RPBE": 2.87}, "log10_of_the_hop's_rate_per_s": {"100 °C": {"r²SCAN": -7.4, "PBEsol": -5.3, "RPBE": -1.8, "spread": 5.6}, "400 °C": {"r²SCAN": 1.9, "PBEsol": 3.0, "RPBE": 5.0, "spread": 3.1}}, "in_r²SCAN": {"with_no_vacancy": {"distance_from_the_site_Å": 0.1, "neighbours": {"C": {"count": 1, "shortest_Å": 2.03, "mean_Å": 2.03}, "N": {"count": 4, "shortest_Å": 1.87, "mean_Å": 1.97}, "Ti": {"count": 7, "shortest_Å": 2.72, "mean_Å": 3.01}}, "charge_e": 2.51, "volume_Å³": 3.6, "moment_μB": 0.0}, "at_the_start": {"neighbours": {"C": {"count": 1, "shortest_Å": 1.97, "mean_Å": 1.97}, "N": {"count": 4, "shortest_Å": 1.89, "mean_Å": 1.98}, "Ti": {"count": 6, "shortest_Å": 2.74, "mean_Å": 3.03}}, "charge_e": 2.52, "volume_Å³": 3.7, "moment_μB": 0.0, "atoms_near": "N 1.57 -0.33 0.99; N -0.84 -1.40 -0.97; C -1.25 1.41 -0.58; N 1.08 0.63 -1.61; N -1.31 -0.39 1.59; Ti -0.52 0.65 -2.61; Ti 0.60 -1.50 2.46; Ti -2.41 -1.67 0.30; N 1.15 2.85 0.02; Ti -2.68 0.92 1.25; N 1.80 -2.22 -1.35; Ti 3.01 -1.09 -0.26; Ti 2.48 1.86 -0.94; N -0.36 -3.05 1.11; C -2.15 2.34 -0.84; Ti 0.04 -3.24 -0.86; Ti -0.60 3.34 0.62; Ti 2.73 0.66 2.19"}, "at_the_top": {"neighbours": {"C": {"count": 1, "shortest_Å": 1.99, "mean_Å": 1.99}, "N": {"count": 2, "shortest_Å": 1.87, "mean_Å": 1.87}, "Ti": {"count": 5, "shortest_Å": 2.86, "mean_Å": 3.0}}, "charge_e": 2.45, "volume_Å³": 4.7, "moment_μB": 0.0, "atoms_near": "N -1.50 -0.99 0.51; N 1.60 -0.94 0.20; C -1.19 0.74 -1.41; N 1.12 2.07 -0.82; N -0.10 -0.71 2.49; Ti -0.61 2.77 -0.31; N -1.87 1.90 1.06; Ti 0.63 -2.41 1.51; Ti -2.95 0.32 0.13; N 1.42 -0.37 -2.61; N -0.86 -2.16 -2.00; Ti -0.61 -0.50 -3.00; Ti 2.92 0.04 1.25; C -2.14 1.65 -1.69; N 1.96 1.46 2.22; Ti -1.99 -2.65 -0.31; Ti 2.48 1.19 -1.92; Ti 2.59 -1.55 -1.48; Ti -2.24 -1.45 2.35"}, "moving_most_across_the_top": "the guest", "at_the_end": {"neighbours": {"N": {"count": 4, "shortest_Å": 1.86, "mean_Å": 1.94}, "Ti": {"count": 6, "shortest_Å": 2.84, "mean_Å": 3.05}}, "charge_e": 2.48, "volume_Å³": 4.4, "moment_μB": 0.0}, "jump_Å": 2.05, "neighbours_left_behind": 7, "other_atoms_that_moved_over_1_Å": [], "band": [[0.0, 0.0], [0.1, 0.1], [0.0, 0.4], [0.2, 0.7], [1.1, 1.53], [1.7, 1.16], [1.8, 1.23], [1.8, 1.2], [2.1, 1.33], [2.1, 1.23], [2.0, 1.1]], "moved_with_spin": false, "rise_in_the_cell's_pressure_from_start_to_top_GPa": 1.24, "estimated_change_at_a_relaxed_volume_eV": {"barrier": -0.04}}}, {"hop": 3, "cell": 2, "between_sites_of": "Ti", "no_barrier": "The guest hardly rests at its start, as its path rises by under 0.05 eV, on the band or in the single points.", "no_binding": "The pair falls from its start with hardly any barrier, so that is no resting place.", "substitution_energy_eV": {"r²SCAN": 1.97, "PBEsol": 2.18, "RPBE": 1.87}, "barrier_of_the_host's_own_atom_eV": {"r²SCAN": 0.81, "PBEsol": 0.87, "RPBE": 0.83}, "vacancy's_formation_energy_with_no_guest_eV": {"r²SCAN": 4.2, "PBEsol": 4.57, "RPBE": 3.5}, "in_r²SCAN": {"with_no_vacancy": {"distance_from_the_site_Å": 0.3, "neighbours": {"C": {"count": 2, "shortest_Å": 2.1, "mean_Å": 2.2}, "N": {"count": 3, "shortest_Å": 1.87, "mean_Å": 1.9}, "Ti": {"count": 7, "shortest_Å": 2.68, "mean_Å": 2.86}}, "charge_e": 2.45, "volume_Å³": 3.8, "moment_μB": 0.0}, "at_the_start": {"neighbours": {"C": {"count": 2, "shortest_Å": 2.09, "mean_Å": 2.22}, "N": {"count": 3, "shortest_Å": 1.86, "mean_Å": 1.94}, "Ti": {"count": 6, "shortest_Å": 2.62, "mean_Å": 2.83}}, "charge_e": 2.43, "volume_Å³": 4.0, "moment_μB": 0.0, "atoms_near": "N -0.85 1.65 -0.09; N -0.74 -1.52 1.01; N -1.22 -0.58 -1.45; C 1.80 -0.46 -0.95; C -1.17 -0.56 1.97; N 1.33 -0.75 1.94; Ti 1.20 -2.29 0.42; Ti -0.87 1.45 -2.17; Ti -2.26 1.19 1.25; Ti -1.60 -2.32 -0.55; Ti 0.38 0.83 2.73; Ti 0.20 -1.46 -2.63; N 2.79 -1.09 -0.37; N 1.39 2.17 1.65; N 0.07 -2.99 -1.13; Ti -0.11 3.15 1.13; Ti 2.06 0.91 -2.51; N 0.29 0.31 -3.51; N -1.28 2.26 2.48"}}}, {"hop": 4, "cell": 3, "between_sites_of": "Ti", "barrier_eV": {"r²SCAN": 0.95, "PBEsol": 0.9, "RPBE": 0.91}, "end_over_start_eV": {"r²SCAN": 0.05, "PBEsol": -0.17, "RPBE": 0.1}, "substitution_energy_eV": {"r²SCAN": 1.93, "PBEsol": 2.04, "RPBE": 1.82}, "binding_to_the_vacancy_eV": {"r²SCAN": 0.34, "PBEsol": 0.28, "RPBE": 0.31}, "activation_over_the_host's_own_atom_eV": {"r²SCAN": -0.68, "PBEsol": -0.53, "RPBE": -0.65}, "barrier_of_the_host's_own_atom_eV": {"r²SCAN": 1.29, "PBEsol": 1.15, "RPBE": 1.25}, "vacancy's_formation_energy_with_no_guest_eV": {"r²SCAN": 3.02, "PBEsol": 3.43, "RPBE": 2.49}, "log10_of_the_hop's_rate_per_s": {"100 °C": {"r²SCAN": 0.0, "PBEsol": 0.7, "RPBE": 0.7, "spread": 0.7}, "400 °C": {"r²SCAN": 6.0, "PBEsol": 6.4, "RPBE": 6.4, "spread": 0.4}}, "in_r²SCAN": {"with_no_vacancy": {"distance_from_the_site_Å": 0.1, "neighbours": {"C": {"count": 2, "shortest_Å": 1.98, "mean_Å": 2.02}, "N": {"count": 3, "shortest_Å": 1.81, "mean_Å": 2.0}, "Ti": {"count": 6, "shortest_Å": 2.72, "mean_Å": 2.94}}, "charge_e": 2.48, "volume_Å³": 3.8, "moment_μB": 0.0, "cell's_moment_μB": 0.2}, "at_the_start": {"neighbours": {"C": {"count": 2, "shortest_Å": 2.03, "mean_Å": 2.03}, "N": {"count": 3, "shortest_Å": 1.84, "mean_Å": 1.95}, "Ti": {"count": 5, "shortest_Å": 2.73, "mean_Å": 2.98}}, "charge_e": 2.5, "volume_Å³": 3.8, "moment_μB": 0.0, "cell's_moment_μB": 0.5, "atoms_near": "N -1.69 0.73 -0.04; N 0.81 1.43 -0.85; C -0.79 -1.84 -0.31; C 1.20 -0.34 1.59; N 1.90 -0.85 0.55; C -0.76 -1.58 -1.71; Ti -0.98 2.45 -0.72; Ti 1.04 -2.72 -0.21; Ti -2.71 -0.94 -0.63; N 0.32 2.42 1.70; Ti 2.00 2.24 0.69; Ti 0.67 0.93 3.05; N 2.21 -1.94 -1.99"}, "at_the_top": {"neighbours": {"C": {"count": 2, "shortest_Å": 1.96, "mean_Å": 2.04}, "N": {"count": 2, "shortest_Å": 1.78, "mean_Å": 1.89}, "Ti": {"count": 5, "shortest_Å": 2.71, "mean_Å": 3.02}}, "charge_e": 2.5, "volume_Å³": 4.0, "moment_μB": 0.0, "cell's_moment_μB": 0.4, "atoms_near": "N 0.51 1.69 -0.27; C -1.13 -1.57 0.33; N 1.45 -0.51 1.29; C -1.31 -1.28 -1.08; N -2.11 0.98 0.67; N 1.59 -1.38 -1.20; C 0.82 0.06 2.32; Ti 0.65 -2.55 0.62; Ti -1.12 2.66 0.31; Ti -3.05 -0.55 0.18; Ti 2.99 -1.10 0.10; Ti 1.65 2.42 1.32; Ti 0.48 -2.20 -2.38; Ti -1.78 -0.47 -2.82; N -0.18 2.74 2.18; N 0.10 -0.49 -3.56"}, "moving_most_across_the_top": "the guest", "at_the_end": {"neighbours": {"N": {"count": 4, "shortest_Å": 1.82, "mean_Å": 1.93}, "Ti": {"count": 4, "shortest_Å": 2.72, "mean_Å": 2.84}}, "charge_e": 2.48, "volume_Å³": 3.9, "moment_μB": 0.0}, "jump_Å": 2.7, "neighbours_left_behind": 9, "other_atoms_that_moved_over_1_Å": [], "band": [[0.0, 0.0], [0.1, 0.09], [0.2, 0.25], [0.8, 0.94], [1.2, 0.61], [1.4, 0.53], [1.4, 0.56], [1.6, 0.68], [2.0, 0.79], [2.4, 0.34], [2.7, 0.08]], "moved_with_spin": false, "rise_in_the_cell's_pressure_from_start_to_top_GPa": -0.21, "estimated_change_at_a_relaxed_volume_eV": {"barrier": 0.0}}}], "run_times": ["r²SCAN relaxations and elastic bands in our DFT code, for a hop into a vacancy, 8 runs (119 atoms): 29 to 55 s each on one H200.", "searches for lower electronic states, and single points in r²SCAN, PBEsol and RPBE, in our DFT code, 15 runs (119 to 120 atoms): 29 to 104 s each on one H200.", "a search for paths on the learned potential PET-MAD-S 1.6, 4 runs (119 atoms): 494 to 740 s each on 4 vCPUs (AMD EPYC).", "r²SCAN relaxations in our DFT code, of a guest on the host's site, 4 runs (120 atoms): 110 to 230 s each on 8 vCPUs (AMD EPYC, Intel Xeon).", "r²SCAN relaxation of an element's crystal in our DFT code, 2 runs (1 to 2 atoms): 6 to 12 s each on 8 vCPUs (AMD EPYC).", "PBEsol relaxation of an element's crystal in our DFT code, 2 runs (1 to 2 atoms): 5 to 8 s each on 8 vCPUs (AMD EPYC).", "RPBE relaxation of an element's crystal in our DFT code, 2 runs (1 to 2 atoms): 6 to 8 s each on 8 vCPUs (AMD EPYC)."]}